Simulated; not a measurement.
{"formula": "MnO", "space_group": "R-3m", "property": "relaxed structure and ground state", "method": {"name": "rev-vdW-DF2", "program": "VASP 6.6.1", "in_general": "The crystal is relaxed with density functional theory in VASP, a plane-wave PAW code, using rev-vdW-DF2, a nonlocal van der Waals functional, with spin. DFT starts from a learned potential's guess (PET-MAD or PET-OMat) where that lies near the starting structure, and from the starting structure too where the guess goes far. A few collinear magnetic orders are tried wherever a moment survives, and the relaxation keeps the starting symmetry unless such an order lowers it. All this is at 0 K, for perfectly ordered crystals, without zero-point energy, spin–orbit coupling or a Hubbard U. VASP gives the energies, forces and stresses, and our own optimiser moves the atoms and the cell, with the stress corrected for the finite cutoff.", "caveats": ["This functional's exchange is a GGA's, which makes a magnetic insulator's gap far too narrow, or closes it. In our test rev-vdW-DF2 gave NiCl₂ 1.0 eV, where HSE06 gave 4.2."]}, "notes": ["This functional's exchange is a GGA's, which makes a magnetic insulator's gap far too narrow, or closes it. In our test rev-vdW-DF2 gave NiCl₂ 1.0 eV, where HSE06 gave 4.2."], "values": {"volume_Å3_per_atom": 10.63, "density_g_per_cm3": 5.54, "formation_energy_eV_per_atom": -1.388, "band_gap_eV": 0.98, "least_direct_gap_eV": 1.26, "magnetic_order": "antiferromagnetic", "net_spin_moment_μB_per_formula_unit": 0.0, "largest_atomic_spin_moment_μB": 4.01}, "structure": {"cell": {"a": 3.161, "c": 7.374}, "sites": [["Mn", "3a", 0, 0, 0], ["O", "3b", 0, 0, 0.5]], "relaxed_in": "rev-vdW-DF2", "starting_structure": "a measured one from the Crystallography Open Database", "before_relaxation": {"space_group": "Fm-3m", "cell": {"a": 4.446}, "sites": [["Mn", "4a", 0, 0, 0], ["O", "4b", 0.5, 0.5, 0.5]]}}, "measured": ["Measured at an unlisted temperature, in space group Fm-3m: a = 4.446 Å (Zhang, Physics and Chemistry of Minerals, 1999; COD 9006658). The relaxed volume is 3.2% smaller. The relaxed crystal is less symmetric than the measured one: its cell's shape differs by strains of up to 3.2%."], "notes_on_the_results": {"notes": ["Relaxed MnO: space group R-3m, 2 atoms in the primitive cell, 10.63 Å³ per atom, 5.54 g/cm³", "The crystal began in space group Fm-3m with 2 atoms in the primitive cell, and lost some of that symmetry.", "Neighbours: Mn has 6 O at 2.20 Å [MnO₆ octahedron]. O has 6 Mn at 2.20 Å. The shortest Mn–Mn distance is 3.06 Å.", "Formation energy: −1.388 eV per atom, from antiferromagnetic γ-Mn (space group I4/mmm, not its usual form) and O₂ molecules.", "Magnetism: antiferromagnetic, with no net moment. Spins are opposed in all of the Mn–Mn pairs at 3.06 Å and in none at 3.16 Å. The spins form alternating (001) layers, 2.5 Å apart. In the usual cubic axes of the undistorted crystal, they are (111) layers. The pairs that O bridges at over 140° are Mn–O–Mn at 4.40 Å (180°), all opposed. The moments within atomic spheres, whose radii are about 0.4 of each atom's shortest bond and so grow with it, are Mn ±4.01 μB.", "This is the lowest state found from six collinear starts. On the structure relaxed from parallel spins, rougher runs with fewer k-points give the states these energies in meV per Mn, by the share of Mn–Mn pairs that are opposed: this order (half at 3.11 Å and all at 4.39 Å), −136; 2/3 at 3.11 Å and 1/3 at 4.39 Å, −99; 2/3 at 3.11 Å and none at 4.39 Å, −67; 1/3 at 3.11 Å and 1/3 at 4.39 Å, −56; parallel, 0. With each relaxed and with the full k-points, this state lies 150 meV per Mn below parallel spins. The list leaves out further states, from −48 up. In the list, the states at −99, −67, −56 and 0 are metals.", "Band gap (rev-vdW-DF2): 0.98 eV, indirect. The least direct gap is 1.26 eV. That is in the zone of the magnetic cell, which is twice as large as the crystal's primitive cell and folds its bands."]}, "run_times": {"this_calculation": ["VASP, rev-vdW-DF2 single point, 11 runs (spin-polarised): from 12 s (2 atoms, 1,024 k-points, light settings) to 89 s (8 atoms, 256 k-points, light settings) on 16 vCPUs, summing to 6.6 min.", "The learned potential PET-OMat, finite-difference Hessian to precondition DFT's relaxation, 3 runs: from 7 s (2 atoms) to 11 s (4 atoms) on 4 vCPUs (AMD EPYC), summing to 26 s.", "VASP, rev-vdW-DF2 relaxation, 3 runs (spin-polarised): from 46 s (2 atoms, 2,000 k-points, 3 steps) to 2.1 min (4 atoms, 108 k-points, 4 steps) on 16 vCPUs, summing to 4.0 min.", "VASP, rev-vdW-DF2 single point with band energies (4 atoms, 500 k-points, bands at 210 k-points, spin-polarised): 1.7 min on 16 vCPUs (AMD EPYC).", "Together these used 3.3 vCPU-hours."]}}